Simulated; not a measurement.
{"formula": "Sr10Al4Si6O", "space_group": "Immm", "property": "surface energy and work function", "of": {"face": "(0 1 1)", "terminations": ["SrO, with Si at 0.52 Å beneath it as cut", "Si, with Sr at 1.04 Å beneath it as cut"]}, "method": {"name": "r²SCAN on a slab", "program": "dft", "known_error": "In our r²SCAN tests, work functions were 0.2 eV too low on average and up to 0.7 (37 faces of 16 crystals), and five elements' mean surface energies within 21% of measurement; compounds' are untested."}, "notes": ["The surface stress is rough: in our test on one face of a metal, it went from 0.8 to 1.9 N/m with the mesh and the thickness.", "The slab's two sides differ, so its energy and stress are their means, and any pair of numbers is in the order of the terminations.", "The slab is bare and stoichiometric. A learned potential (PET-OMat) chose its cut and starting positions, from which r²SCAN relaxed it, with its middle held. A reconstruction may have been missed, and no other thickness was tried."], "values": {"mean_surface_energy_J_per_m2": 0.82, "work_function_eV": [2.46, 3.43], "mean_tensile_surface_stress_averaged_over_directions_N_per_m": 0.6, "outer_atoms_move_out_from_slab_middle_A": [{"Sr": 0.14, "O": -0.32}, {"Si": -0.08}]}, "structure": {"cell": {"a": 4.828, "b": 13.347, "c": 18.452}, "sites": [["Sr", "2a", 0, 0, 0], ["Sr", "2c", 0.5, 0.5, 0], ["Sr", "4g", 0, 0.3137, 0], ["Sr", "4j", 0.5, 0, 0.3451], ["Sr", "8l", 0, 0.1622, 0.1936], ["Al", "8l", 0, 0.3427, 0.4293], ["Si", "4j", 0.5, 0, 0.1456], ["Si", "8l", 0, 0.179, 0.3687], ["O", "2d", 0.5, 0, 0.5]], "relaxed_in": "r²SCAN", "starting_structure": "a calculated one from the Materials Project", "slab": {"atoms": 21, "thickness_A": 10.8, "surface_cell": {"a": 4.83, "b": 11.64, "gamma": 78.0}}}, "ground_state": {"method": "r²SCAN", "program": "dft", "energy_above_hull_meV_per_atom": 11, "magnetic_order": "none"}, "notes_on_the_results": {"notes": ["The cut breaks 14.6 Sr–Si (3.24 to 3.42 Å), 10.9 Sr–Sr (3.47 to 3.96 Å) and 3.6 Sr–O (2.49 to 2.86 Å) bonds per nm², for the two new faces together.", "Another cut of this face gives 0.81 J/m²."]}, "run_times": {"this_property": ["The learned potential PET-OMat, first guess at the structure, which DFT may not use (21 atoms): 8 s on 4 vCPUs (Intel Xeon).", "The learned potential PET-OMat, screening and relaxations of candidate slabs, 3 runs (at most 112 atoms): from 41 s (1 face) to 3.2 min (15 faces) on 16 vCPUs, summing to 5.0 min.", "r²SCAN relaxation in a fixed cell, 4 runs (cell with vacuum): from 43 s (21 atoms, 32 k-points, 5 steps) to 2.0 min (105 atoms, 6 k-points, 6 steps) on 16 vCPUs (AMD EPYC), summing to 4.6 min.", "r²SCAN single point, 8 runs: from 49 s (21 atoms, 60 k-points, cell with vacuum) to 2.9 min (42 atoms, 216 k-points) on 16 vCPUs (AMD EPYC), summing to 12 min.", "Together these used 5.8 vCPU-hours.", "These runs were for 4 cuts of its faces together."]}}